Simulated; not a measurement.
{"formula": "CaCo2Zn9", "space_group": "I4_1/amd", "property": "altermagnetism and spin splitting", "method": {"name": "r²SCAN", "program": "The DFT code and BoltzTraP2 26.3.1", "known_error": "Its classing of a given order agreed with a second analysis for all 137 antiferromagnets in our tests, and r²SCAN overstated the largest splitting by 40% in the one metal that we set against photoemission (Yang et al., arXiv:2405.12575)."}, "notes": ["In the calculated order, spins are opposed in all of the Co–Co pairs at 4.02 Å and in none at 5.17 Å. The real crystal's pattern can be another.", "The remaining notes are on the crystal's structure and ground state.", "r²SCAN puts the magnetic metals Cr, Fe and Co too low in energy beside many of their compounds, so one that has been made can seem unstable, most of all where that element is among its competing phases.", "r²SCAN can give a metal moments that are too large, or that the real one lacks, and can choose the wrong order."], "values": {"is_altermagnet": true, "largest_spin_moment_within_a_sphere_μB": 1.47, "wave_type": "d", "mean_splitting_in_the_top_1_eV_of_filled_states_eV": 0.062, "mean_splitting_in_the_bottom_1_eV_of_empty_states_eV": 0.081, "largest_splitting_in_those_filled_states_eV": 0.578, "largest_spin_polarisation_of_a_current_percent": 13, "is_clearly_below_other_sorts_of_order": null, "best_other_order_less_best_altermagnet_meV_per_magnetic_atom": 5.2}, "structure": {"origin_choice": 2, "cell": {"a": 10.337, "c": 6.705}, "sites": [["Ca", "4a", 0, 0.75, 0.125], ["Co", "8d", 0, 0, 0.5], ["Zn", "4b", 0, 0.25, 0.375], ["Zn", "32i", 0.1219, 0.0435, 0.19]], "relaxed_in": "r²SCAN", "starting_structure": "a calculated one from the Alexandria database"}, "ground_state": {"method": "r²SCAN", "program": "dft", "energy_above_hull_meV_per_atom": 53, "magnetic_order": "antiferromagnetic"}, "notes_on_the_results": {"notes": ["It is an altermagnet, of d-wave type. No translation or inversion takes one spin's atoms to the other's, but a fourfold screw rotation does. So the two spins' bands are split, with a sign that changes across two surfaces through Γ. Of the orders that were searched, the best that isn't an altermagnet lies 7.3 meV per Co higher. That compares the best order of each sort on the structure and k-points of the search's rougher runs, and so leaves out what each gains by relaxing. An order that alternates from cell to cell is no altermagnet. For each of the 3 distinct ways to double the cell, the one that is most like this order was also run, with no atom moved from this order's own relaxed structure. The lowest of those, which alternates across the (101) planes, lies 5.2 meV per Co higher. The energy that is given for the best other order counts the lowest of the doubled cells too.", "The splittings leave out spin–orbit coupling, and are between each band and the same band of the other spin at its k-point. A mean splitting is over a mesh of 251 k-points that is skewed to keep off the planes where symmetry allows no splitting. The largest splitting found in the top 1 eV of the filled states is 0.58 eV, between −0.06 and +0.51 eV from the Fermi level, at a point near k = (0.5, 0, 0). Bands are paired in order of energy, which understates a splitting where they cross. By BoltzTraP2, at 300 K and with one relaxation time for both spins, a current is polarised by up to 13%, one way along [0 1 0] and the other way along [1 0 0]. Here k is in the reciprocal axes of the conventional cell."]}, "run_times": {"this_property": ["r²SCAN single point with band energies (24 atoms, 256 k-points, bands at 125 k-points, spin-polarised): 2.8 min on 16 vCPUs (Intel Xeon).", "BoltzTraP2, band interpolation and Boltzmann transport for one spin (24 atoms, 11 bands, 115 irreducible k-points): 2 s on 16 vCPUs (Intel Xeon).", "r²SCAN single point, 4 runs (spin-polarised): from 95 s to 4.3 min (both of those: 48 atoms, 108 k-points) on 16 vCPUs (Intel Xeon), summing to 12 min.", "Together these used 3.9 vCPU-hours."]}}